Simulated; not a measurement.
{"material": "amorphous Al₆₉Si₁₈Sc₁₃ oxide", "family": "silicate, aluminate and oxynitride glasses", "design": {"Al": 69, "Mg": 0, "Sr": 0, "La": 0, "Y": 0, "Sc": 13, "Ta": 0, "Ti": 0, "nitrogen": 0}, "nominal_atomic_percent": {"Al": 26.64, "Si": 6.95, "Sc": 5.02, "O": 61.39}, "method": "A learned potential (a NEP fitted to r²SCAN) cooled 16 melts of about 399 atoms from 3406 K at 7 K/ps in LAMMPS. Anions were kept from pairing in the melts, and any percentage of N in the name is of the anions. The densities and neighbours are the potential's, at 300 K, over the 16 that stayed amorphous. The mean coordination counts the anions around a cation, which lie within 2.4 Å of Al, 2.75 Å of Sc and 2.1 Å of Si. The neighbours are counted in the same way. The rest are means over small cells, which the potential quenched faster. r²SCAN in the DFT code relaxed the atoms without spin, in a cell whose volume the potential had set, and HSE06 was run on the result. A gap lies between a cell's highest filled and lowest empty levels at Γ, so tail and defect states count. The formation energy is from the elements' crystals and O₂ and N₂ molecules, with no correction. The quench is many orders of magnitude faster than any real melt's, and the glass has no hydrogen or pores, so a deposited film may be denser or lighter. This composition may crystallise or unmix when it is really melted.", "check_against_measurements": {"summary": "This method's density was compared with 56 measurements on bulk silicate, aluminate and oxynitride glasses, of which 23 were new after the potential's last refit. It was 4% low on average and 11% low at worst, in the only glass with Ta, and a change between two glasses was off by 3.7% (root mean square). Only one glass had Ti, and every one with nitrogen also had Mg, Sr, Sc, Y or La. The number density is the same quantity over the known mean mass, so it has the same errors. No deposited film was compared, and nor was any gap, formation energy or coordination number.", "properties": {"density": {"bar": "met", "least_change_taken_as_resolved": "8%"}, "number density": {"bar": "met", "least_change_taken_as_resolved": "8%"}}}, "density_g_per_cm3": {"mean": 2.905, "standard_error": 0.005}, "atoms_per_nm3": {"mean": 82.446, "standard_error": 0.139}, "mean_coordination": {"mean": 4.542, "standard_error": 0.01}, "formation_energy_ev_per_atom": {"mean": -3.156, "standard_error": 0.009}, "r2scan_gap_ev": {"mean": 4.338, "standard_error": 0.113}, "hse06_gap_ev": {"mean": 5.495, "standard_error": 0.11}, "each_glass_density_g_per_cm3": [2.9, 2.895, 2.91, 2.874, 2.902, 2.888, 2.935, 2.932, 2.935, 2.922, 2.875, 2.903, 2.896, 2.921, 2.904, 2.888], "neighbours": {"Al": {"O": {"number": 4.428, "distance_angstrom": 1.822}}, "Sc": {"O": {"number": 5.881, "distance_angstrom": 2.175}}, "Si": {"O": {"number": 4.011, "distance_angstrom": 1.635}}}, "small_cells": {"asked": 6, "relaxed": 6, "with_hse06": 6, "whose_relaxation_ended_early": 0, "with_crystalline_order": 0}, "run_times": ["a learned potential's quench at 7 K/ps in LAMMPS, 4 melts to a run, 4 runs (396 to 399 atoms): 4,902 to 4,999 s each on 4 vCPUs (AMD EPYC).", "a learned potential's quench of 6 small cells in LAMMPS (83 atoms): 186 s on 4 vCPUs (AMD EPYC).", "r²SCAN relaxation, 6 runs (80 to 83 atoms): 28 to 82 s each on 16 vCPUs (Intel Xeon).", "r²SCAN single point, 6 runs (80 to 83 atoms): 7 to 19 s each on 16 vCPUs (Intel Xeon).", "HSE06 single point, 6 runs (80 to 83 atoms): 24 to 33 s each on 16 vCPUs (Intel Xeon)."]}